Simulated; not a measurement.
{"formula": "ScCo4Ru", "space_group": "F-43m", "property": "plasma frequency and Fermi velocity", "method": {"name": "r²SCAN", "program": "The DFT code and BoltzTraP2 26.3.1", "known_error": "In our tests on 28 metals, its plasma frequencies missed the measured ones by 13% in the median and were mostly too high, most of all in the magnets Fe and FeSn, at 1.7 and 2.6 times the measured."}, "notes": ["BoltzTraP2 interpolated the bands from 104 irreducible k-points. The sums over the Fermi surface are at 300 K, without spin–orbit coupling. The plasma frequency is Drude's, unscreened. All electrons are taken to have one mean free path λ, which isn't calculated. Correlations that make electrons heavier are left out.", "These are the figures of the magnetic order that is given, and can change much with that order.", "The remaining notes are on the crystal's structure and ground state.", "r²SCAN puts the magnetic metals Cr, Fe and Co too low in energy beside many of their compounds, so one that has been made can seem unstable, most of all where that element is among its competing phases.", "r²SCAN can give a metal moments that are too large, or that the real one lacks, and can choose the wrong order."], "caution": "The crystal's structure or ground state is in some doubt; see the notes after the results.", "structure": {"cell": {"a": 6.745}, "sites": [["Sc", "4a", 0, 0, 0], ["Co", "16e", 0.6255, 0.6255, 0.6255], ["Ru", "4c", 0.25, 0.25, 0.25]], "relaxed_in": "r²SCAN", "starting_structure": "a calculated one from the Alexandria database"}, "values": {"plasma_frequency_eV": 3.5, "rms_fermi_velocity_1e5_m_per_s": 3.31, "resistivity_times_mean_free_path_1e-16_ohm_m2": 14.9, "spin_polarisation_of_current_percent": 36}, "ground_state": {"method": "r²SCAN", "program": "dft", "energy_above_hull_meV_per_atom": 42, "magnetic_order": "ferromagnetic"}, "notes_on_the_results": {"notes": ["The mean plasma frequency is 2.89 eV for the majority spin and 1.98 eV for the minority spin, which add in squares. In these sums the two spins have 0.15 and 0.40 states per eV and atom, with root-mean-square velocities of 5.24 and 2.19 × 10⁵ m/s. With one relaxation time, the current's spin polarisation is 36%, in favour of the majority spin.", "The remaining notes are on the crystal's structure and ground state.", "The ground state leaves out spin–orbit coupling, which is strong on Ru, and can change or remove the moments, and with them the order and any gap."]}, "run_times": {"this_property": ["r²SCAN single point with band energies, 2 runs (6 atoms, 11×11×11 k-mesh, spin-polarised): 24 s (bands at 45 k-points) and 29 s (bands at 104 k-points) on 4 vCPUs (AMD EPYC).", "r²SCAN single point with band energies (6 atoms, 11×11×11 k-mesh, bands at 320 k-points, spin-polarised): 22 s on 16 vCPUs (AMD EPYC).", "BoltzTraP2, band interpolation and Boltzmann transport, 2 runs (6 atoms, 12 bands): 10 s (104 irreducible k-points) and 12 s (45 irreducible k-points) on 4 vCPUs (AMD EPYC).", "Together these used 11 vCPU-minutes."]}}